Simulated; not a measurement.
{"formula": "C14H13N5OZn", "space_group": "P-1", "property": "vacancy", "of": {"defect": "Zn vacancy", "charge": 0}, "method": {"name": "r²SCAN+rVV10 supercell, relaxed in a fixed cell", "program": "dft", "known_error": "In 25 pure metals the vacancy's energy was 0.3 eV from the measured one on average and up to 1.1 eV off, and five vacancies other than O's in compounds with a gap were 0.2 to 1.1 eV too low; no alloy or metallic compound was checked, and of magnetic compounds only two oxides, whose O vacancies were 0.3 and 0.9 eV too high."}, "notes": ["Only the neutral defect was calculated, though in a crystal with a gap a charged one may cost less.", "The remaining notes are on the crystal's structure and ground state.", "r²SCAN makes azides too stable beside N₂. So an azide can seem stable though the real one would release energy by giving off N₂.", "The gap in r²SCAN+rVV10 is typically 20 to 30% too narrow, by our tests."], "values": {"formation_energy_with_its_atom_put_in_its_element_eV": null, "element_as": null, "change_of_net_moment_muB": null}, "structure": {"cell": {"a": 6.044, "b": 10.413, "c": 11.253, "alpha": 67.3, "beta": 87.41, "gamma": 79.67}, "sites": [["Zn", "2i", 0.2431, 0.0493, 0.0248], ["C", "2i", 0.0164, 0.9541, 0.7317], ["C", "2i", 0.0538, 0.3045, 0.2496], ["C", "2i", 0.0652, 0.773, 0.6476], ["C", "2i", 0.1022, 0.9043, 0.6385], ["C", "2i", 0.1331, 0.2477, 0.1589], ["C", "2i", 0.2738, 0.3252, 0.049], ["C", "2i", 0.3038, 0.3358, 0.8368], ["C", "2i", 0.307, 0.3853, 0.6077], ["C", "2i", 0.3401, 0.2843, 0.7344], ["C", "2i", 0.3462, 0.3489, 0.502], ["C", "2i", 0.4171, 0.1389, 0.7567], ["C", "2i", 0.4281, 0.2072, 0.5234], ["C", "2i", 0.4662, 0.1054, 0.6471], ["C", "2i", 0.4946, 0.679, 0.8977], ["O", "2i", 0.4421, 0.0379, 0.8726], ["N", "2i", 0.0946, 0.8701, 0.0876], ["N", "2i", 0.0986, 0.1207, 0.1692], ["N", "2i", 0.1592, 0.7454, 0.1348], ["N", "2i", 0.2109, 0.6239, 0.1796], ["N", "2i", 0.3012, 0.2578, 0.9569], ["H", "2i", 0.0388, 0.056, 0.7293], ["H", "2i", 0.0884, 0.407, 0.2389], ["H", "2i", 0.1278, 0.7325, 0.5746], ["H", "2i", 0.1941, 0.9682, 0.56], ["H", "2i", 0.1894, 0.4361, 0.0034], ["H", "2i", 0.2489, 0.4951, 0.5938], ["H", "2i", 0.2793, 0.4511, 0.8064], ["H", "2i", 0.3171, 0.4289, 0.4053], ["H", "2i", 0.3934, 0.6215, 0.9763], ["H", "2i", 0.4094, 0.7886, 0.8537], ["H", "2i", 0.4611, 0.1766, 0.4415], ["H", "2i", 0.4712, 1.0046, 0.3367], ["H", "2i", 0.4869, 0.3692, 0.1737]], "relaxed_in": "r²SCAN+rVV10", "starting_structure": "a measured one from the Crystallography Open Database"}, "ground_state": {"method": "r²SCAN+rVV10", "program": "dft", "energy_above_hull_meV_per_atom": 234, "magnetic_order": "none"}, "notes_on_the_results": {"notes": ["Its energy isn't settled. Of the 82 atoms over 5.0 Å away, it moves 1 by more than the 0.5 Å that is allowed. The largest such move is H's 0.60 Å, so the supercell may be too small for it, or the crystal unstable. In a supercell of 136 atoms that repeats every 11.1 Å, the calculation gave 0.12 eV for the vacancy, against hcp Zn (space group P6_3/mmc). A lone vacancy's energy in this crystal may be very different, so nothing here counts as a value. A learned potential (PET-OMat) gave DFT its first guess. Four further starting structures for DFT had a new bond between two of the vacancy's anions. Those gave no clearly lower form.", "The remaining notes are on the crystal's structure and ground state.", "Its volume ends 5% smaller than in the measured structure from which it began. The calculation leaves out thermal and zero-point expansion."]}, "run_times": {"this_property": ["The learned potential PET-OMat, relaxations of a supercell with a vacancy (135 atoms, 1 defect position): 15 min on 16 vCPUs (AMD EPYC).", "r²SCAN+rVV10 relaxation in a fixed cell, 10 runs (8 k-points): from 58 s (136 atoms, 18 steps) to 3.3 min (135 atoms, spin-polarised, 8 steps) on 16 vCPUs, summing to 17 min.", "r²SCAN+rVV10 single point, 22 runs: from 15 s (68 atoms, 36 k-points) to 91 s (135 atoms, 8 k-points, spin-polarised) on 16 vCPUs, summing to 17 min.", "Together these used 13 vCPU-hours.", "Its runs, timed or not, include those on the perfect crystal, but not any shared ones behind its element's energy."]}}